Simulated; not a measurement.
{"formula": "RbKNa2Te2", "space_group": "P4mm", "property": "refractive index and optical absorption", "method": {"name": "r²SCAN+rVV10 by independent particles, moved to HSE06's gap, without excitons, local fields, phonons or spin–orbit coupling", "program": "dft", "known_error": "In our tests on 54 crystals with direct gaps over 1.2 eV, it missed the refractive index measured below the gap by 3% on average, while Abbe numbers were about a quarter too high, and absorption near the edge was often only half the measured."}, "notes": ["If p, d or f levels of Te form a band edge, spin–orbit coupling mixes them, which can shrink the spread between polarisations.", "The onsets share the error of HSE06's gap. In our tests on 150 semiconductors to which it gave 1 to 4 eV, HSE06 missed the measured gap by 0.3 eV on average, and was up to about 1 eV too narrow in ionic ones.", "The remaining notes are on the crystal's structure and ground state.", "The gap in r²SCAN+rVV10 is typically 20 to 30% too narrow, by our tests.", "With spin–orbit coupling a gap in r²SCAN+rVV10 is usually too narrow, so it needn't be nearer the real one than the gap without."], "caution": "Some of these results are doubtful; see the notes after them.", "values": {"refractive_index_at_long_wavelengths": 2.03, "electronic_permittivity": 4.14, "refractive_index_at_589_nm": 2.17, "refractive_index_at_589_nm_by_polarisation": {"across c": 2.16, "along c": 2.19}, "birefringence_at_long_wavelengths": 0.025, "birefringence_at_589_nm": 0.031, "abbe_number": 9.5, "onset_of_direct_absorption_at_1_per_μm_eV": 2.88, "onset_above_band_gap_eV": 0.05, "onset_of_direct_absorption_at_10_per_μm_eV": 3.85, "direct_absorption_at_589_nm_per_μm": 0, "efficiency_of_an_ideal_solar_cell_0.5_μm_thick_by_direct_absorption_percent": 5.8}, "structure": {"cell": {"a": 5.076, "c": 8.264}, "sites": [["Rb", "1a", 0, 0, 0], ["K", "1b", 0.5, 0.5, 0.3069], ["Na", "2c", 0.5, 0, 0.6535], ["Te", "1a", 0, 0, 0.4349], ["Te", "1b", 0.5, 0.5, 0.8732]], "relaxed_in": "r²SCAN+rVV10", "starting_structure": "a calculated one from the Open Quantum Materials Database"}, "ground_state": {"method": "r²SCAN+rVV10", "program": "dft", "energy_above_hull_meV_per_atom": 9, "magnetic_order": "none"}, "notes_on_the_results": {"notes": ["Every transition is moved up by 0.28 eV, which makes the least direct gap 2.84 eV, as in HSE06. That is also its band gap, to within 0.02 eV.", "The transition across r²SCAN+rVV10's least direct gap, at Γ, is allowed: its Kane energy 2|p|²/m is 4.80 eV, as a mean over polarisations (7.2 across c and 0.00 along c). That is summed over the 2 transitions within about 0.03 eV of the lowest.", "Some polarisation reaches 1 per μm at 2.86 eV, and at 3.07 eV all of them do, a spread of 0.21 eV. By axis, it is first reached at 2.86 eV across c and 3.07 eV along c.", "Up to 10 eV, the mean ε₂, smoothed by 0.1 eV, has a peak of 11 at 4.8 eV.", "Sunlight (AM1.5G) offers 2.8 mA/cm² above the band gap of 2.83 eV, of which a film 500 nm thick on a mirror, with no reflection at its front, absorbs 2.5. With only the radiative loss of a perfect absorber with that gap, a film's efficiency would be 5.8%.", "Spin–orbit coupling, which is left out, narrows the least direct gap by 0.25 eV, and may move the onsets by as much. The Abbe number would be lower, with the edge so near to blue light."]}, "run_times": {"this_property": ["HSE06 single point with band energies (6 atoms, 75 k-points, bands at 3 k-points): 9 s on 16 vCPUs (AMD EPYC).", "r²SCAN+rVV10 single point with independent-particle optics (6 atoms, 72 k-points, 71 bands, k·p interpolation between the k-points): 65 s on 4 vCPUs (Intel Xeon).", "r²SCAN+rVV10 single point with independent-particle optics (6 atoms, 72 k-points, 1 k-point for the optics, 16 empty bands): 9 s on 4 vCPUs (AMD EPYC).", "Together these used 7.3 vCPU-minutes."]}}